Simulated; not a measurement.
{"formula": "Hf2Pd2GaSb", "space_group": "I-42d", "property": "lattice thermal conductivity", "of": {"temperature_K": 300}, "method": {"name": "the phonons' Boltzmann equation with three-phonon, four-phonon and isotope scattering, and wave-like tunnelling between branches, on forces from r²SCAN", "program": "The DFT code, phono3py 4.13 and FourPhonon 1.3, with our own scripts for the force constants", "known_error": "In our test of r²SCAN near 300 K on 44 crystals that are bonded in three dimensions, it lay typically 13% above single crystals' measured values and 50% above polycrystals', and one in ten was off by a factor of 2."}, "notes": ["The crystal is taken as perfectly ordered, and any mixing of its elements on one kind of site, as in a solid solution, would usually lower the conductivity, and greatly if their masses differ widely.", "The conductivity is a mean over directions, for the perfect lattice as it is at 0 K, whether or not that survives to this temperature.", "The force constants were fitted to the forces in 118 randomly displaced supercells, with Born charges found by perturbation theory with r²SCAN.", "The strongest bonds set the cubic forces' share, which says little of a loosely held atom.", "The carriers' medians are weighted by the heat that each mode carries, and that of the free path needn't be the product of the other two. These medians follow whichever modes still carry the heat, so more scattering can raise them.", "Branches are counted from the lowest at each wavevector.", "The phonons' mesh has 810 wavevectors, and a listed mode's share of the heat is that of all its equivalent wavevectors together. The modes nearest Γ also stand for the longer waves that the mesh misses, so their shares, and those of the lowest frequencies, depend on the mesh.", "Tunnelling between branches is in the conductivity, and is left out of the shares of the heat and of the medians.", "Wavevectors q are in the reciprocal axes of the conventional cell.", "The values leave out spin–orbit coupling.", "The remaining notes are on the crystal's structure and ground state.", "In an intermetallic compound, boride, carbide or silicide of a transition metal, the gap in r²SCAN can be too wide as well as too narrow."], "values": {"conductivity_W_per_m_K": 9.8, "conductivity_by_axis_W_per_m_K": {"a": 9.9, "b": 9.9, "c": 9.5}, "isotopically_pure_conductivity_W_per_m_K": 9.9, "conductivity_in_100_nm_grains_W_per_m_K": 5.1, "conductivity_by_axis_within_one_100_nm_grain_W_per_m_K": {"a": 5.3, "b": 5.3, "c": 4.7}, "frequency_below_which_heat_is_carried_in_100_nm_grains_cm-1": {"50%": 66, "90%": 134}, "percent_of_heat_by_the_lowest_three_branches_in_100_nm_grains": 62, "lattice_thermal_diffusivity_mm2_per_s": 5.0, "isochoric_heat_capacity_MJ_per_m3_K": 1.97, "heat_carriers": {"median_free_path_nm": 85, "median_speed_km_per_s": 2.3, "median_lifetime_ps": 28, "percent_of_heat_capacity_that_carries_half_the_heat": 0.89}, "frequency_below_which_heat_is_carried_cm-1": {"50%": 46, "90%": 112}, "percent_of_heat_by_frequency_cm-1": {"0 to 20": 9, "20 to 40": 33, "40 to 60": 22, "60 to 80": 15, "80 to 100": 8, "100 to 120": 5, "120 to 140": 4, "over 140": 4}, "percent_of_heat_by_branch": {"1": 24, "2": 24, "3": 30, "4": 3, "5": 3, "6": 1, "7 to 36": 16}, "modes_that_carry_the_most_heat": [{"branch": 3, "at": "q = (1/9, 0, 0)", "equivalent_wavevectors": 4, "frequency_cm-1": 26, "speed_km_per_s": 4.3, "lifetime_ps": 170, "percent_of_heat": 5.2}, {"branch": 3, "at": "q = (1/9, 0, 1/5)", "equivalent_wavevectors": 8, "frequency_cm-1": 37, "speed_km_per_s": 4.5, "lifetime_ps": 79, "percent_of_heat": 4.3}, {"branch": 3, "at": "q = (0, 0, 1/5)", "equivalent_wavevectors": 2, "frequency_cm-1": 23, "speed_km_per_s": 4.2, "lifetime_ps": 230, "percent_of_heat": 3.0}, {"branch": 2, "at": "q = (1/9, 0, 1/5)", "equivalent_wavevectors": 8, "frequency_cm-1": 21, "speed_km_per_s": 2.6, "lifetime_ps": 140, "percent_of_heat": 2.7}, {"branch": 3, "at": "q = (1/9, 1/9, 1/5)", "equivalent_wavevectors": 8, "frequency_cm-1": 47, "speed_km_per_s": 4.5, "lifetime_ps": 45, "percent_of_heat": 2.3}, {"branch": 1, "at": "q = (1/9, 0, 0)", "equivalent_wavevectors": 4, "frequency_cm-1": 15, "speed_km_per_s": 2.6, "lifetime_ps": 180, "percent_of_heat": 2.0}, {"branch": 2, "at": "q = (1/9, 0, 0)", "equivalent_wavevectors": 4, "frequency_cm-1": 16, "speed_km_per_s": 2.6, "lifetime_ps": 180, "percent_of_heat": 2.0}, {"branch": 1, "at": "q = (1/9, 0, 1/5)", "equivalent_wavevectors": 8, "frequency_cm-1": 16, "speed_km_per_s": 2.0, "lifetime_ps": 170, "percent_of_heat": 1.9}], "heat_capacity_weighted_anharmonic_linewidth_percent_of_frequency": 0.58, "cubic_forces_at_classical_thermal_displacements_percent_of_harmonic": 14, "four_phonon_percent_of_heat_carrying_phonons_scattering": 3, "tunnelling_percent_of_conductivity": 2}, "structure": {"cell": {"a": 6.235, "c": 12.431}, "sites": [["Hf", "8c", 0, 0, 0.2435], ["Pd", "8d", 0.2469, 0.25, 0.125], ["Ga", "4a", 0, 0, 0], ["Sb", "4b", 0, 0, 0.5]], "relaxed_in": "r²SCAN", "starting_structure": "a calculated one from the Open Quantum Materials Database"}, "ground_state": {"method": "r²SCAN", "program": "dft", "energy_above_hull_meV_per_atom": 0, "magnetic_order": "none"}, "notes_on_the_results": {"notes": ["The conductivity would be 3% higher without four-phonon scattering, and unchanged in the relaxation-time approximation.", "Our own correction for the longest sound waves, which phono3py's mesh samples poorly, gives 12% of the conductivity.", "The grains' walls are taken to scatter every phonon. The conductivity in grains includes 0.19 W/(m K) of tunnelling, which was calculated again with the walls' scattering added to the modes' widths. The values by axis within one grain include tunnelling.", "By the fitted force constants, the lowest optical mode at Γ is 94 cm⁻¹, moving the atoms mostly perpendicular to c, with 81% of its kinetic energy on Hf and 16% on Pd; and the lowest mode of the waves that double the cell, at q = (1/2, 0, 1/2), is 61 cm⁻¹, with 49% of its kinetic energy on Hf, 28% on Pd and 21% on Sb. A mode can be low because its atoms are heavy, so these shares needn't show which atom is held most loosely.", "A separate calculation of its harmonic spectrum, by frozen waves, found no imaginary mode at its own wavevectors."]}, "run_times": {"this_property": ["Drawing of randomly displaced supercells: 2 s on 4 vCPUs (Intel Xeon).", "r²SCAN single point, 112 runs: from 9 s (36 atoms, 12 k-points) to 1.8 min (60 atoms, 12 k-points) on 16 vCPUs, summing to 57 min.", "r²SCAN single point, 10 runs (36 atoms, 9 k-points): 61 to 73 s each on 4 vCPUs (Intel Xeon), summing to 11 min.", "r²SCAN DFPT permittivity and Born charges with their ground state (12 atoms, 147 k-points, 9×9×9 k-mesh for the density and further k-points of its own for the field's response): 59 s on 16 vCPUs (AMD EPYC).", "phono3py and FourPhonon, phonon Boltzmann transport with three-phonon scattering and randomly sampled four-phonon processes, after a fit of force constants to given forces (12 atoms, 810 three-phonon q-points): 3.6 min on 16 vCPUs (AMD EPYC).", "Together these used 17 vCPU-hours."]}}